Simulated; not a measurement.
{"formula": "SrEr2O4", "space_group": "Pnma", "property": "surface energy and band edges", "of": {"face": "(0 0 1)", "termination": "O, with O at 0.52 Å and Sr at 0.78 Å beneath it as cut"}, "method": {"name": "r²SCAN on a slab, with HSE06 for the band edges that are marked so", "program": "our DFT code", "known_error": "In our tests on ten faces, ionisation energies were on average 0.4 eV off in HSE06 and 0.8 in r²SCAN, and up to 1.1 and 1.7 too low (MgO), and seven faces' affinities 0.3 and 0.4 eV off on average, and up to 0.9 and 1.2; the surface energy is untested."}, "notes": ["The band edges are the crystal's own, and leave out the face's states in the gap.", "The cut breaks 17.8 Sr–O (2.71 to 2.84 Å) and 5.9 Er–O (2.22 Å) bonds per nm², for the two new faces together.", "The band edges leave out the 4f levels of Er, which may really lie in the gap and set the ionisation energy or the affinity.", "The slab is bare and stoichiometric. A learned potential (PET-OMat) chose its cut and starting positions, from which r²SCAN relaxed it, with its middle held. A reconstruction may have been missed.", "The remaining notes are on the crystal's structure and ground state.", "Er is calculated as trivalent, with its 4f electrons held in the core, so their moment and levels are left out. Its PAW file is pslibrary's, regenerated with an added f projector that was set by agreement with VASP.", "The gap in r²SCAN is usually too narrow, but the 4f levels that are left out, above all Pr's and Tb's, can really lie inside a wide gap, and make the real one narrower still."], "structure": {"cell": {"a": 9.999, "b": 3.366, "c": 11.805}, "sites": [["Sr", "4c", 0.247, 0.25, 0.1502], ["Er", "4c", 0.0756, 0.25, 0.388], ["Er", "4c", 0.0777, 0.25, 0.8903], ["O", "4c", 0.0746, 0.25, 0.5768], ["O", "4c", 0.2893, 0.25, 0.828], ["O", "4c", 0.3762, 0.25, 0.52], ["O", "4c", 0.4837, 0.25, 0.2835]], "relaxed_in": "r²SCAN", "starting_structure": "a calculated one from the Materials Project", "slab": {"atoms": 56, "thickness_A": 23.6, "surface_cell": {"a": 3.37, "b": 10.0, "gamma": 90.0}}}, "values": {"surface_energy_J_per_m2": 1.12, "ionisation_energy_eV": 5.62, "electron_affinity_eV": 1.29, "ionisation_energy_hse06_eV": 6.3, "electron_affinity_hse06_eV": 0.97, "gap_at_face_eV": 3.51, "filled_surface_states_above_valence_top_eV": 0.27, "empty_surface_states_below_conduction_bottom_eV": 0.55, "tensile_surface_stress_averaged_over_directions_N_per_m": -0.3, "outer_atoms_move_out_from_slab_middle_A": {"O": -0.2}}, "ground_state": {"method": "r²SCAN", "program": "our DFT code", "energy_above_hull_meV_per_atom": 0, "magnetic_order_without_4f_moments": "none"}, "run_times": {"this_property": ["The learned potential PET-OMat, first guess at the structure, which DFT may not use (28 atoms): 8 s on 4 vCPUs (Intel Xeon).", "The learned potential PET-OMat, screening and relaxations of candidate slabs, 4 runs: from 2.1 min (at most 128 atoms, 1 face) to 11 min (at most 128 atoms, 13 faces) on 16 vCPUs, summing to 19 min.", "Our DFT code, r²SCAN relaxation in a fixed cell (28 atoms, 10 k-points, cell with vacuum, 7 steps): 75 s on 4 vCPUs (Intel Xeon 6975P-C).", "Our DFT code, r²SCAN relaxation in a fixed cell, 4 runs (cell with vacuum): from 86 s (56 atoms, 10 k-points, 15 steps) to 3.8 min (168 atoms, 6 k-points, 7 steps) on 16 vCPUs, summing to 8.6 min.", "Our DFT code, r²SCAN single point, 6 runs: from 24 s (28 atoms, 48 k-points) to 5.2 min (112 atoms, 6 k-points, cell with vacuum) on 4 vCPUs, summing to 9.8 min.", "Our DFT code, r²SCAN single point, 7 runs: from 22 s (56 atoms, 18 k-points, cell with vacuum) to 6.1 min (84 atoms, 68 k-points, cell with vacuum) on 16 vCPUs, summing to 11 min.", "Our DFT code, r²SCAN single point with band energies, 2 runs (cell with vacuum): 43 s (56 atoms, 18 k-points, bands at 23 k-points) and 3.6 min (168 atoms, 6 k-points, bands at 14 k-points) on 16 vCPUs (AMD EPYC).", "Our DFT code, r²SCAN single point with band energies, 2 runs (28 atoms, bands at 1 k-point): 32 s (12 k-points) and 39 s (24 k-points) on 4 vCPUs (Intel Xeon).", "Our DFT code, HSE06 single point, 2 runs (28 atoms): 1.7 min (12 k-points) and 4.8 min (8 k-points, cell with vacuum) on 16 vCPUs.", "Our DFT code, HSE06 single point (112 atoms, 4 k-points, cell with vacuum): 3.3 h on 32 vCPUs (Intel Xeon).", "Together these used 121 vCPU-hours.", "These runs were for 4 cuts of its faces together."]}}